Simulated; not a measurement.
{"formula": "Cu2ZnSnS4", "space_group": "I-4", "property": "point defect", "of": {"defect": "Cu on Zn's site"}, "method": {"name": "DD-RSH-CAM supercell at one k-point, with the atoms held where r²SCAN left them after a search in PBEsol, and corrected for its size", "program": "VASP 6.6.1, with our DFT code for the band gap and the permittivities, and pydefect 0.10.1 for the correction", "known_error": "This sort of defect wasn't checked systematically, but donors' levels deeper than 0.1 eV were 0.4 eV from measured ones on average, and anion vacancies' 0.2 eV."}, "notes": ["Those differ slightly, which adds to the error of any difference between the runs, and can by itself fail a check.", "Charges from +1 to −3 were calculated, in a supercell of 48 atoms whose images lie 10.1 Å apart. There, at one mean-value k-point, away from Γ, VASP relaxed 13 defect structures with PBEsol, and then, with r²SCAN, the best at each charge that the defect held. A relaxation stops, often at its first step in the second functional, once it is predicted to gain under 4 meV more in the first or 8 meV in the second, and that gain is counted. One that runs out of steps may have up to 50 meV left. The size correction (after Kumagai and Oba) uses a static permittivity of 10.8 to 11.3 by axis, from our DFT code's perturbation theory with r²SCAN. That functional gives this crystal a direct gap of only 0.48 eV, so the permittivity is a rough one, from a coarse k-mesh that avoids the points of high symmetry.", "Where Cu has a partly filled d or f shell, its levels are less sure, since its structures and spins are r²SCAN's, and a hybrid too can misplace such a shell.", "Only the nearest neighbours are listed, so longer bonds may be left out.", "The remaining notes are on the crystal's structure and ground state.", "r²SCAN puts Cu's and Ag's filled d levels too high, so such a compound's gap is typically 0.6 to 1.1 eV too narrow, and can close."], "structure": {"cell": {"a": 5.414, "c": 10.823}, "sites": [["Cu", "2a", 0, 0, 0], ["Cu", "2c", 0, 0.5, 0.25], ["Zn", "2b", 0, 0, 0.5], ["Sn", "2d", 0, 0.5, 0.75], ["S", "8g", 0.2422, 0.2642, 0.3791]], "relaxed_in": "r²SCAN", "starting_structure": "a measured one from the Crystallography Open Database"}, "values": {"host_band_gap_eV": 1.74, "stable_charges": [0, -1], "transition_levels": [{"charges": "0/-1", "above_valence_band_eV": 0.94, "below_conduction_band_eV": 0.8}]}, "ground_state": {"method": "r²SCAN", "program": "our DFT code", "energy_above_hull_meV_per_atom": 2, "magnetic_order": "none"}, "notes_on_the_results": {"notes": ["VASP then ran DD-RSH-CAM on three of the defect's structures and on the perfect cell, with the atoms held. Those are the states that were stable in r²SCAN or might become so, and the hybrid hasn't tested any other charge. The valence-band top is the perfect cell's highest level, moved by r²SCAN's step from its k-point to the true top, and the gap of 1.7 eV is DD-RSH-CAM's by our DFT code. These values leave out spin–orbit coupling, which hardly changes the ground state's gap. DD-RSH-CAM's share of exact exchange falls from 100% at short range to 11% at long range, which is the inverse of the crystal's electronic permittivity, and is half way between at 0.4 Å. In our tests DD-RSH-CAM gives Cu₂O its measured gap, but makes those of CuCl, CuBr and CuI 0.5 to 0.8 eV too wide.", "As the Fermi level rises through the gap, the defect's charge goes from 0 to −1. (0/−1) lies 0.94 eV above the valence-band top and 0.80 eV below the conduction-band bottom. No positive state was found to be stable in the gap (though the crossing (+1/0) lies only 0.49 eV inside the valence band).", "Counting from the valence-band top, the study from r²SCAN's energies, in HSE06's gap of 1.3 eV, has (0/−1) at 0.17 eV. That puts (0/−1) 1.14 eV below HSE06's conduction-band bottom.", "At a charge of −1, it has 4 S at 2.28 Å, where Zn had 4 S at 2.34 Å. At a charge of 0, with one unpaired electron and 86% of the atoms' spin on one Cu, it has 4 S at 2.29 Å, where Zn had 4 S at 2.34 Å."]}, "run_times": {"this_property": ["Our DFT code, r²SCAN DFPT permittivity and Born charges with their ground state (8 atoms, 245 k-points, 245-point k-mesh for the density and further k-points of its own for the field's response): 53 s on 16 vCPUs (AMD EPYC).", "Our DFT code, RPA@r²SCAN dielectric matrix at one q-point with its ground state (8 atoms, 4 k-points, 662 empty bands, 150 eV screening cutoff): 10 s on 16 vCPUs (Intel Xeon).", "Our DFT code, DD-RSH-CAM single point (8 atoms, 5×5×5 k-mesh): 53 s on 16 vCPUs (AMD EPYC).", "Our DFT code, DD-RSH-CAM's screened stand-in single point with band energies (8 atoms, 5×5×5 k-mesh, bands at 1 k-point): 61 s on 16 vCPUs (AMD EPYC).", "Our DFT code, HSE06 single point with band energies (8 atoms, 5×5×5 k-mesh, bands at 1 k-point): 61 s on 16 vCPUs (AMD EPYC).", "Our DFT code, r²SCAN single point with band energies (8 atoms, 128 k-points, bands at 4 k-points): 10 s on 4 vCPUs (AMD EPYC).", "Our DFT code, r²SCAN DFPT permittivity and Born charges with their ground state (8 atoms, 4×4×4 k-mesh): 4.4 min on 4 vCPUs (AMD EPYC).", "Our DFT code, r²SCAN DFPT Γ-point phonons with their ground state (8 atoms, 4×4×4 k-mesh): 4.3 min on 16 vCPUs (AMD EPYC).", "pydefect, finite-size charge corrections, 15 runs: 2 to 4 s each on 4 vCPUs, summing to 40 s.", "Its runs, timed or not, include those on the perfect crystal, and the semilocal search for the defect's structures."]}}